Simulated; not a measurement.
{"formula": "Li2ZrS3", "space_group": "C2/m", "property": "spin–orbit splittings at the band edges", "method": {"name": "r²SCAN with spin–orbit coupling", "program": "dft", "known_error": "In our tests on 11 semiconductors with no atom heavier than tellurium, r²SCAN's split-off energies were typically 5% under the measured ones (in Carrier and Wei, arXiv:cond-mat/0403409), while its gaps are usually too narrow, and its spin splittings have had only one test against measurement (Sakano et al., arXiv:1205.3005)."}, "notes": ["The bands, and so the gap, were made self-consistent with spin–orbit coupling, with no atom moved.", "The crystal has an inversion, which with time reversal keeps every level twofold, so no band's spins are split.", "Coordinates of k are in the reciprocal axes of the conventional cell.", "The remaining notes are on the crystal's structure and ground state.", "The gap in r²SCAN is typically 20 to 30% too narrow, by our tests."], "structure": {"cell": {"a": 6.421, "b": 11.113, "c": 6.435, "beta": 109.55}, "sites": [["Li", "2a", 0, 0, 0], ["Li", "2d", 0, 0.5, 0.5], ["Li", "4g", 0, 0.3335, 0], ["Zr", "4h", 0, 0.167, 0.5], ["S", "4i", 0.2352, 0, 0.7443], ["S", "8j", 0.2466, 0.1726, 0.2588]], "relaxed_in": "r²SCAN", "starting_structure": "a calculated one, made by putting other elements into a structure from the Materials Project or the Crystallography Open Database and relaxing it with the learned potential PET-OMat"}, "values": {"r²SCAN_gap_without_the_coupling_eV": 1.8, "r²SCAN_gap_with_the_coupling_eV": 1.77, "valence_top_at": "Γ", "conduction_bottom_at": "zone-boundary point k = (0, 1, 0)", "valence_split_off_energy_eV": 0.11, "valence_spin_splitting_meV": 0, "valence_spin_splitting_coefficient_α_eV_Å": 0, "conduction_spin_splitting_meV": 0, "conduction_spin_splitting_coefficient_α_eV_Å": 0}, "ground_state": {"method": "r²SCAN", "program": "dft", "energy_above_hull_meV_per_atom": 0, "magnetic_order": "none"}, "notes_on_the_results": {"notes": ["Without the coupling, the valence edge at Γ has three levels within 56 meV. With it, the second pair of levels there lies 32 meV lower than the first, and the third 133 meV lower. That fits one threefold level which the crystal field has split, with a split-off energy of 108 meV, though the levels' orbitals weren't examined.", "Without the coupling, the conduction edge isn't a threefold level that lies clear of the other bands, so it gets no split-off energy."]}, "run_times": {"this_property": ["r²SCAN+SOC single point with band energies (12 atoms, 36 k-points, with a search for the band edges over many further k-points): 7 s on 16 vCPUs (Intel Xeon)."]}}